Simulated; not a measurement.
{"formula": "Mg2Mo3O8", "space_group": "P6_3mc", "property": "vacancy", "of": {"defect": "Mg vacancy", "charge": 0}, "method": {"name": "r²SCAN+U (U = 2.7 eV on Mo) supercell, relaxed in a fixed cell", "program": "dft", "known_error": ""}, "notes": ["Only the neutral defect was calculated, though in a crystal with a gap a charged one may cost less.", "An element's sites are numbered in the order in which the structure lists them.", "The remaining notes are on the crystal's structure and ground state.", "A U works against bonds between atoms of Mo or W, and favours moments in their place. There are such bonds in this crystal, whose energy above the hull may therefore be much too high, unless the competing phases have them too.", "In our tests on oxides, the gap in r²SCAN with a U missed measured ones by 0.5 eV on average, and was about as often too wide as too narrow."], "caution": "Some of these results are doubtful; see the notes after them.", "values": {"formation_energy_with_its_atom_put_in_its_element_eV": null, "element_as": null, "change_of_net_moment_muB": null}, "structure": {"cell": {"a": 5.764, "c": 9.91}, "sites": [["Mg", "2b", "1/3", "2/3", 0], ["Mg", "2b", "1/3", "2/3", 0.4347], ["Mo", "6c", 0.1456, 0.8544, 0.6964], ["O", "2a", 0, 0, 0.0532], ["O", "2b", "1/3", "2/3", 0.8021], ["O", "6c", 0.1677, 0.8323, 0.3128], ["O", "6c", 0.4873, 0.5127, 0.5801]], "relaxed_in": "r²SCAN+U (U = 2.7 eV on Mo)", "starting_structure": "a measured one from the Crystallography Open Database"}, "ground_state": {"method": "r²SCAN+U", "program": "dft", "energy_above_hull_meV_per_atom": 68, "magnetic_order": "none"}, "notes_on_the_results": {"notes": ["Those differ slightly, which adds to the error of any difference between the runs, and can by itself fail a check.", "Its energy isn't settled. It changes the moments of atoms over 5.2 Å away by up to 0.7 μB, so either its own holes or electrons have settled far from it, or the whole supercell has turned magnetic. In a supercell of 78 atoms that repeats every 10.0 Å, the calculation gave 6.46 eV for the vacancy on Mg1, against hcp Mg (space group P6_3/mmc). A lone vacancy's energy in this crystal may be very different, so nothing here counts as a value. A learned potential (PET-OMat) gave DFT its first guess. Five further starting structures for DFT had a new bond between two of the vacancy's anions. Those gave no clearly lower form."]}, "run_times": {"this_property": ["The learned potential PET-OMat, relaxations of a supercell with a vacancy (77 atoms, 2 defect positions): 62 s on 16 vCPUs (Intel Xeon).", "r²SCAN+U relaxation in a fixed cell, 13 runs (2×2×2 k-mesh): from 24 s (77 atoms, 6 steps) to 2.5 min (77 atoms, spin-polarised, 11 steps) on 16 vCPUs (AMD EPYC), summing to 19 min.", "r²SCAN+U single point, 21 runs (77 atoms, spin-polarised): from 25 s to 3.4 min (both of those: 2×2×2 k-mesh) on 16 vCPUs (AMD EPYC), summing to 37 min.", "r²SCAN+U single point, 2 runs (26 atoms): 12 s (24 k-points) and 20 s (75 k-points) on 4 vCPUs (AMD EPYC).", "r²SCAN+U single point, 2 runs (77 atoms, 2×2×2 k-mesh, spin-polarised): 2.3 to 2.6 min each on 16 vCPUs (AMD EPYC).", "r²SCAN+U relaxation in a fixed cell (77 atoms, 2×2×2 k-mesh, spin-polarised, 11 steps): 7.6 min on 16 vCPUs (AMD EPYC).", "Together these used 18 vCPU-hours.", "Its runs, timed or not, include those on the perfect crystal, but not any shared ones behind its element's energy."]}}